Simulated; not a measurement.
{"formula": "AuGe12Si16P3", "space_group": "P1", "property": "Bader charges", "method": {"name": "r²SCAN, with Bader's analysis of the density", "program": "our DFT code", "known_error": "In our tests on over 100 crystals, our DFT code's and VASP's mean charges of an element differed by 0.01 e in the median, and by about 0.3 e at most, in perchlorates, where our DFT code's match a calculation with all the electrons."}, "notes": ["Sites are numbered by element in the order of the structure's list, and are given only where an element's atoms differ by 0.05 e or more.", "A Bader charge is not an oxidation state: in a salt it's usually smaller, and in an alloy it also counts how the atoms share the space.", "Our own script averages the atoms' charges, and gives any maximum of the density on a bond between two like atoms of a non-metal or metalloid to those atoms.", "The values leave out spin–orbit coupling.", "The remaining notes are on the crystal's structure and ground state.", "In an intermetallic compound, boride, carbide or silicide of a transition metal, the gap in r²SCAN can be too wide as well as too narrow."], "caution": "The crystal's structure or ground state is in some doubt; see the notes after the results.", "values": {"mean_charges_e": {"Au": -0.62, "Ge": -0.12, "Si": 0.27, "P": -0.76}, "charges_of_unlike_sites_e": {"Ge1": -0.27, "Ge2": -0.13, "Ge3": -0.17, "Ge4": -0.32, "Ge5": -0.25, "Ge6": 0.09, "Ge7": -0.08, "Ge8": -0.09, "Ge9": 0.07, "Ge10": 0.19, "Ge11": -0.2, "Ge12": -0.29, "Si1": 0.38, "Si2": 0.27, "Si3": 0.08, "Si4": 0.26, "Si5": 0.23, "Si6": 0.13, "Si7": 0.56, "Si8": 0.4, "Si9": 0.12, "Si10": 0.18, "Si11": 0.7, "Si12": 0.16, "Si13": 0.08, "Si14": 0.27, "Si15": 0.05, "Si16": 0.49, "P1": -0.52, "P2": -0.69, "P3": -1.08}, "mean_basin_volumes_Å3": {"Au": 26.3, "Ge": 22.3, "Si": 19.2, "P": 23.1}}, "structure": {"cell": {"a": 6.746, "b": 10.312, "c": 10.318, "alpha": 81.79, "beta": 83.81, "gamma": 71.05}, "sites": [["Au", "1a", 0.0025, 0.0001, -0.0016], ["Ge", "1a", 0.3565, 0.8027, 0.343], ["Ge", "1a", 0.359, 0.6727, 0.7195], ["Ge", "1a", 0.3691, 0.29, 0.8486], ["Ge", "1a", 0.4895, 0.1846, 0.4176], ["Ge", "1a", 0.4971, 0.5624, 0.2954], ["Ge", "1a", 0.5029, 0.0498, 0.7939], ["Ge", "1a", 0.8637, 0.3545, 0.6553], ["Ge", "1a", 0.8649, 0.6155, 0.9112], ["Ge", "1a", 0.8811, 0.9842, 0.7858], ["Ge", "1a", 0.9808, 0.3756, 0.8658], ["Ge", "1a", 0.9876, 0.1196, 0.5964], ["Ge", "1a", 0.9906, 0.5025, 0.4829], ["Si", "1a", 0.361, 0.5525, 0.0918], ["Si", "1a", 0.3615, 0.0432, 0.5917], ["Si", "1a", 0.365, 0.1708, 0.2078], ["Si", "1a", 0.3664, 0.4212, 0.468], ["Si", "1a", 0.4885, 0.4334, 0.6723], ["Si", "1a", 0.4943, 0.8134, 0.5468], ["Si", "1a", 0.5002, 0.3178, 0.0473], ["Si", "1a", 0.5056, 0.9322, 0.1678], ["Si", "1a", 0.8647, 0.7353, 0.5346], ["Si", "1a", 0.8667, 0.1077, 0.3917], ["Si", "1a", 0.8702, 0.8585, 0.1607], ["Si", "1a", 0.8753, 0.479, 0.2786], ["Si", "1a", 0.9797, 0.8725, 0.3621], ["Si", "1a", 0.9799, 0.7556, 0.7336], ["Si", "1a", 0.9869, 0.6295, 0.1172], ["Si", "1a", 0.9895, 0.2511, 0.2258], ["P", "1a", 0.374, 0.9175, 0.9732], ["P", "1a", 0.4883, 0.6941, 0.9272], ["P", "1a", 0.8609, 0.2372, 0.0348]], "relaxed_in": "r²SCAN", "starting_structure": "a calculated one from the Open Quantum Materials Database"}, "ground_state": {"method": "r²SCAN", "program": "our DFT code", "energy_above_hull_meV_per_atom": 72, "magnetic_order": "none"}, "notes_on_the_results": {"notes": ["The remaining notes are on the crystal's structure and ground state.", "The ground state's band edges weren't searched for again with spin–orbit coupling, so its gap with that may be too wide."]}, "run_times": {"this_property": ["Our DFT code, r²SCAN single point with Bader charges (32 atoms, 72 k-points): 60 s on 16 vCPUs (AMD EPYC)."]}}